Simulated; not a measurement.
{"material": "amorphous Fe₇₈B₁₅Zr₇", "nominal_atomic_percent": {"B": 15.0, "Fe": 78.0, "Zr": 7.0}, "how_its_cells_were_made": "The learned potential PET-OMat-S 1.0 cooled 4 melts of about 100 atoms (starting temperature 2500 to 2700 K) at 68 to 74 K/ps, with its pressure corrected to DFT's, to 45% of their starting temperature, and then to 300 K in a few ps. VASP, in r²SCAN at one k-point, with collinear spin from a ferromagnetic start, then relaxed each glass's atoms and volume at 0 K. So fast a quench leaves more disorder than a real glass has, and the composition may really crystallise or unmix.", "cell": "Number 3 of 4. One cell's values scatter about the glass's.", "atoms_in_the_cell": {"B": 14, "Fe": 76, "Zr": 7}, "structure": {"method": "A learned potential's quench, relaxed in r²SCAN by VASP.", "cubic_cell_side_angstrom": 10.451, "positions_angstrom": {"B": [[1.62, 7.19, 4.53], [0.54, 5.18, 8.76], [9.41, 9.66, 0.55], [8.33, 2.27, 0.16], [9.02, 7.59, 3.12], [8.72, 8.97, 6.44], [8.13, 6.64, 8.24], [2.97, 10.22, 5.64], [6.65, 3.65, 7.62], [7.45, 6.86, 2.9], [5.69, 8.36, 5.16], [5.09, 7.38, 8.12], [8.88, 1.3, 3.23], [1.38, 5.79, 7.32]], "Fe": [[3.64, 7.72, 4.31], [2.77, 5.27, 5.6], [3.55, 8.57, 8.76], [5.61, 1.58, 8.02], [5.88, 9.59, 8.65], [8.22, 0.17, 7.7], [4.37, 6.27, 9.97], [0.21, 6.36, 3.17], [4.94, 10.03, 4.21], [3.64, 2.13, 9.71], [8.7, 8.67, 9.0], [7.22, 2.18, 6.22], [8.38, 6.83, 6.06], [4.5, 1.42, 5.68], [1.66, 1.54, 5.84], [7.26, 2.24, 2.05], [6.08, 2.06, 10.44], [0.42, 5.89, 5.53], [10.22, 7.94, 1.34], [7.77, 8.38, 1.3], [9.48, 1.11, 1.35], [0.52, 3.7, 4.64], [7.64, 8.83, 4.35], [0.48, 8.69, 9.74], [9.27, 0.31, 5.24], [1.12, 3.76, 7.04], [6.97, 4.52, 5.47], [7.01, 0.89, 4.06], [1.82, 6.92, 8.92], [2.63, 8.27, 0.42], [8.54, 2.93, 4.42], [1.82, 7.97, 2.66], [3.12, 3.16, 4.35], [4.34, 9.0, 6.58], [0.99, 10.1, 1.52], [7.95, 2.3, 8.64], [6.3, 5.7, 7.73], [3.36, 0.44, 7.73], [1.44, 1.88, 8.57], [10.18, 7.2, 7.57], [5.24, 8.47, 0.57], [4.95, 3.93, 8.91], [8.74, 6.1, 1.52], [3.27, 2.87, 7.31], [4.82, 6.61, 6.13], [6.53, 10.23, 6.12], [4.96, 3.93, 6.29], [6.72, 7.36, 9.6], [4.73, 1.51, 2.26], [7.04, 4.58, 2.8], [5.66, 8.1, 2.95], [3.54, 5.62, 7.83], [6.37, 10.28, 1.98], [4.72, 5.25, 3.88], [3.81, 6.78, 1.98], [0.44, 1.44, 3.6], [9.53, 6.35, 9.75], [5.7, 2.93, 4.05], [9.87, 1.91, 7.08], [10.09, 8.16, 4.97], [2.4, 4.13, 9.39], [6.8, 8.07, 7.06], [9.53, 9.68, 2.95], [4.55, 0.13, 10.42], [1.37, 9.64, 4.39], [3.64, 9.59, 2.16], [8.82, 5.42, 4.19], [6.51, 6.58, 4.59], [10.21, 3.36, 9.61], [9.97, 0.72, 9.53], [2.27, 5.27, 3.3], [2.21, 7.63, 6.5], [2.16, 0.01, 9.85], [7.54, 0.14, 10.25], [6.1, 6.3, 1.43], [2.83, 0.84, 3.71]], "Zr": [[4.46, 4.06, 1.35], [9.03, 4.52, 7.21], [9.65, 3.7, 2.08], [7.34, 4.61, 10.11], [1.85, 2.18, 1.24], [0.7, 9.81, 7.27], [1.4, 5.73, 0.76]]}}, "density": {"method": "The volume that VASP's r²SCAN gave after the learned potential's quench.", "known_error": "Against 31 measured amorphous metals it was 3% high on average, and its root-mean-square error in a change was 9%.", "g_per_cm3": 7.32}}